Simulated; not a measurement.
{"formula": "Pd3Pt2In", "space_group": "P2_1/m", "property": "optical response and colour of a metal", "method": {"name": "r²SCAN", "program": "dft", "known_error": "In our tests on 21 metals, its reflectance near 633 nm missed the measured one by 4 percentage points in the median, but by 19 to 28 in copper, TiN and AuAl₂, and in an earlier test by 38 in VN."}, "notes": ["The spectrum is that of independent particles, without local fields or spin–orbit coupling. The free electrons' damping isn't calculated, but taken as 0.1 eV. The transitions between bands are smeared by 0.1 eV, and their lifetimes, which would smooth peaks and dips, are left out.", "A reflectance is a flat surface's at normal incidence, and the colour is that of its mirror reflection in daylight. They and ε are means over polarisations. The film is free-standing and has that mean ε, and the sunlight is AM1.5G. The sphere is far smaller than the wavelength, and a value for a range is a mean over photon energy.", "The lowest plasmon is taken as the first energy at which ε₁ rises through zero with an ε₂ under 2, or under 5 if that zero is sharp."], "values": {"unscreened_plasma_energy_of_free_electrons_eV": 4.42, "least_unscreened_plasma_energy_over_polarisations_eV": 4.14, "polarisation_of_plasmon_and_onset": "in the direction in which the crystal conducts best", "lowest_plasmon_eV": null, "interband_onset_eV": null, "reflectance_percent": {"450 nm": 59, "550 nm": 65, "633 nm": 67, "650 nm": 67}, "permittivity_at_633_nm": {"ε1": -12, "ε2": 20}, "interband_ε2": {"0.5 eV": 117, "0.75 eV": 67, "1 eV": 43, "1.25 eV": 34, "1.5 eV": 28, "2 eV": 19, "3 eV": 11, "5 eV": 5.1}, "plasmonic_quality_−ε1/ε2_at_633_nm": 0.59, "colour_CIELAB": {"L*": 84, "a*": 0, "b*": 5, "C*": 5}, "sunlight_absorbed_by_an_opaque_piece_percent": 31, "daylight_through_a_10_nm_film_percent": 24, "width_of_hyperbolic_range_eV": 0.0, "absorption_of_a_small_sphere_in_water_um2_per_um3": {"400 to 700 nm": 17, "700 to 1350 nm": 3.8}, "mean_interband_ε2_from_800_to_2500_nm": 52}, "structure": {"cell": {"a": 5.59, "b": 4.003, "c": 8.425, "beta": 91.48}, "sites": [["Pd", "2e", 0.1229, 0.25, 0.0836], ["Pd", "2e", 0.1313, 0.25, 0.7506], ["Pd", "2e", 0.6251, 0.25, 0.4166], ["Pt", "2e", 0.1184, 0.25, 0.4181], ["Pt", "2e", 0.6272, 0.25, 0.0818], ["In", "2e", 0.6308, 0.25, 0.7484]], "relaxed_in": "r²SCAN", "starting_structure": "a calculated one from the Alexandria database"}, "ground_state": {"method": "r²SCAN", "program": "dft", "energy_above_hull_meV_per_atom": 23, "magnetic_order": "none"}, "notes_on_the_results": {"notes": ["The free electrons' plasma energy is 4.42 eV (4.7 at 16° from a, 4.4 at 15° from c and 4.1 along b). The plasmon is given for light polarised in the direction in which the crystal conducts best. That polarisation's ε₁ first rises through zero at 6.98 eV, but with an ε₂ of 3.9 that is too damped to count as a plasmon. With such a loss a zero counts only if its width is under a fifth of its energy, and this one's width is more than that energy. That polarisation has no plasmon up to 24 eV.", "For light polarised in the direction in which the crystal conducts best, the ε₂ of the transitions between bands is already over 1 at 0.3 eV, the lowest energy that is looked at, so no onset is given.", "At 633 nm, by axis, ε is −16 + 19i along b, −12 + 22i at 36° from c and −7.4 + 19i at 34° from a. Depending on the polarisation, the reflectance runs from 62 to 72%, a contrast of 10 points.", "The absorption of a small sphere of it in water has no strong, clear peak between 0.5 and 5 eV, but rises to 81 μm² per μm³ by 5 eV. The sphere's plasmon needs ε₁ near −3.5 and a small ε₂.", "From 5.29 eV to 5.86 eV, ε₁ is negative for one polarisation and positive for another, and that is the widest of several such stretches. But to count as hyperbolic it has to be larger in size than ε₂ in both, and no such range is 0.05 eV wide. Within that stretch it comes nearest at 5.48 eV, where ε is −0.39 + 5.2i at 39° from c and 0.16 + 5.3i along b."]}, "run_times": {"this_property": ["r²SCAN single point with independent-particle optics (12 atoms, 320 k-points, 160-point k-mesh for the optics, 212 bands, k·p interpolation between the k-points): 71 s on 16 vCPUs (AMD EPYC)."]}}